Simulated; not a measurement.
{"formula": "Ba2Ir3AgSn4", "space_group": "P-4m2", "property": "orbital make-up of the electronic states", "method": {"name": "r²SCAN, with Löwdin's projections of the states", "program": "our DFT code", "known_error": "In our tests on 61 crystals, our DFT code and VASP agreed within 0.05 eV on a centre and 1 point on a share nine times in ten, but another choice of orbitals often changes a share by 10 to 60% of itself, and typically moves a centre by 0.1 eV, or by 0.3 for an early metal's d and 0.7 for a metal's p."}, "notes": ["Our DFT code projects the states on free atoms' orbitals, made orthogonal by Löwdin's method, and our own script averages over energy, so counts and shares are approximate.", "A shell's centre is the mean energy of the middle 80% of its filled states, over all its element's atoms, and its marks are the means around their 10% and 90% points. Its count includes its share of the bonds, so a formally empty shell has one too.", "Energies are from the Fermi level, and states are counted down to −12 eV, or −17 for Ba 5p, Sn 5s and Sn 5p. A shell may have gaps between its marks, so its centre is a mean and needn't be a level. Weight in a distant band can pull a mark far out, and the centre too.", "Densities of states are of both spins, and are converged to about 5%, except beside narrow peaks and in dips. Those at the Fermi level are averaged over about 0.1 eV, so beside a steep edge they take in its tail.", "The rest of the states lies in shells that aren't named, such as most elements' outer s, or in no orbital, as between the atoms. Most metals' empty p shells aren't projected on, so their neighbours' counts and shares take in part of that weight.", "The empty d shell of Ba is projected on for the shares, and not for the counts.", "The d shell of Ba is wide enough to take in part of the neighbours' states, so its weight at the Fermi level can be too high.", "These states are calculated without spin–orbit coupling, which would split Ba 5p, Ir 5d and Sn 5p."], "structure": {"cell": {"a": 4.731, "c": 10.748}, "sites": [["Ba", "2g", 0, 0.5, 0.2481], ["Ir", "1a", 0, 0, 0], ["Ir", "2g", 0, 0.5, 0.6232], ["Ag", "1b", 0.5, 0.5, 0], ["Sn", "1c", 0.5, 0.5, 0.5], ["Sn", "1d", 0, 0, 0.5], ["Sn", "2g", 0, 0.5, 0.8711]], "relaxed_in": "r²SCAN", "starting_structure": "a calculated one from the Alexandria database"}, "values": {"filled_shells": {"Ba 5p": {"electrons_per_atom": 6.0, "centre_eV": -13.3, "lower_mark_eV": -13.4, "upper_mark_eV": -12.3}, "Ir 5d": {"electrons_per_atom": 8.3, "centre_eV": -2.21, "lower_mark_eV": -3.9, "upper_mark_eV": -0.9}, "Ag 4d": {"electrons_per_atom": 9.8, "centre_eV": -5.43, "lower_mark_eV": -6.0, "upper_mark_eV": -4.4}, "Sn 5s": {"electrons_per_atom": 1.5, "centre_eV": -7.64, "lower_mark_eV": -9.2, "upper_mark_eV": -2.9}, "Sn 5p": {"electrons_per_atom": 2.9, "centre_eV": -3.02, "lower_mark_eV": -6.4, "upper_mark_eV": -0.5}}, "states_at_the_fermi_level_per_eV_per_atom": 0.7, "mean_states_per_eV_per_atom_in_ranges_from_the_fermi_level": {"−1.5 to 0 eV": 0.64, "−0.3 to 0 eV": 0.65, "0 to 0.3 eV": 0.67, "0 to 1.5 eV": 0.47}, "shares_at_the_fermi_level_percent": {"Ir 5d": 37, "Sn 5p": 33, "Ba 5d": 18, "Sn 5s": 3, "Ag 4d": 1, "the rest": 8}, "states_at_the_fermi_level_per_eV_per_atom_of_its_element": {"Ba 5d": 0.63, "Ir 5d": 0.86, "Ag 4d": 0.081, "Sn 5s": 0.055, "Sn 5p": 0.57}}, "ground_state": {"method": "r²SCAN", "program": "our DFT code", "energy_above_hull_meV_per_atom": 55, "magnetic_order": "none"}, "notes_on_the_results": {"notes": ["Within 1.5 eV of the Fermi level the density of states, per eV and atom and averaged over about 0.1 eV, is highest (0.91) at the lower end of that range. Within 1.5 eV of the Fermi level it is lowest (0.35) at the upper end of that range."]}, "run_times": {"this_property": ["Our DFT code, r²SCAN single point with density of states, 2 runs (10 atoms, 256 k-points, 1,176-point k-mesh for the density of states): 39 to 47 s each on 16 vCPUs (AMD EPYC).", "Of these, the runs added for the analysis of the shells (methods run: r²SCAN) used 10 vCPU-minutes.", "Of these, the runs added for the analysis of the Fermi level (methods run: r²SCAN) used 13 vCPU-minutes.", "A calculation may also rest on runs that weren't added for it."]}}